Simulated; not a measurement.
{"formula": "Tl3Cd2Cl7", "space_group": "Pbam", "property": "orbital make-up of the electronic states", "method": {"name": "r²SCAN+rVV10, with Löwdin's projections of the states", "program": "our DFT code", "known_error": "In our tests on 61 crystals, our DFT code and VASP agreed within 0.05 eV on a centre and 1 point on a share nine times in ten, but another choice of orbitals often changes a share by 10 to 60% of itself, and typically moves a centre by 0.1 eV, or by 0.3 for an early metal's d and 0.7 for a metal's p."}, "notes": ["Our DFT code projects the states on free atoms' orbitals, made orthogonal by Löwdin's method, and our own script averages over energy, so counts and shares are approximate.", "A shell's centre is the mean energy of the middle 80% of its filled states, over all its element's atoms, and its marks are the means around their 10% and 90% points. Its count includes its share of the bonds, so a formally empty shell has one too.", "In our tests against measurement (in arXiv:1505.05245 and arXiv:2007.11150), r²SCAN put the d states of Zn and Cd 1.6 to 3.2 eV too high.", "Energies are from the valence-band top, and states are counted down to −17 eV. A shell may have gaps between its marks, so its centre is a mean and needn't be a level. Weight in a distant band can pull a mark far out, and the centre too.", "The shares of the highest filled and the lowest empty state are means over any states that are degenerate with them. Those within 0.3 eV can differ, since a flatter band nearby can outweigh that state.", "These states are calculated without spin–orbit coupling, which would split Tl 6p.", "The remaining notes are on the crystal's structure and ground state.", "Without spin–orbit coupling, the gap in r²SCAN+rVV10 of a halide of Tl or Pb is typically about 10% too narrow."], "caution": "Some of these results are doubtful; see the notes after them.", "values": {"filled_shells": {"Tl 6s": {"electrons_per_atom": 2.0, "centre_eV": -3.07, "lower_mark_eV": -4.7, "upper_mark_eV": -0.4}, "Tl 6p": {"electrons_per_atom": 0.8, "centre_eV": null, "lower_mark_eV": null, "upper_mark_eV": -1.6}, "Cd 4d": {"electrons_per_atom": 10.0, "centre_eV": -7.63, "lower_mark_eV": -7.9, "upper_mark_eV": -7.1}, "Cl 3p": {"electrons_per_atom": 5.5, "centre_eV": -2.27, "lower_mark_eV": -4.2, "upper_mark_eV": -1.0}}, "shares_within_0.3_eV_of_the_valence_band_top_percent": {"Cl 3p": 60, "Tl 6s": 38, "Tl 6p": 1, "the rest": 1}, "shares_within_0.3_eV_of_the_conduction_band_bottom_percent": {"Cl 3p": 20, "Tl 6p": 2, "Tl 6s": 1, "the rest": 77}, "shares_of_the_highest_filled_state_percent": {"Cl 3p": 58, "Tl 6s": 41, "the rest": 1}, "shares_of_the_lowest_empty_state_percent": {"Cl 3p": 18, "Tl 6s": 2, "the rest": 81}}, "structure": {"cell": {"a": 11.822, "b": 13.324, "c": 4.241}, "sites": [["Tl", "2a", 0, 0, 0], ["Tl", "4g", 0.1219, 0.3405, 0], ["Cd", "4h", 0.207, 0.5945, 0.5], ["Cl", "2d", 0, 0.5, 0.5], ["Cl", "4g", 0.1506, 0.6875, 0], ["Cl", "4h", 0.0917, 0.1717, 0.5], ["Cl", "4h", 0.2003, 0.9267, 0.5]], "relaxed_in": "r²SCAN+rVV10", "starting_structure": "a guess, made by putting other elements into another crystal's structure, and relaxing or resizing it with learned potentials"}, "ground_state": {"method": "r²SCAN+rVV10", "program": "our DFT code", "energy_above_hull_meV_per_atom": 41, "magnetic_order": "none"}, "notes_on_the_results": {"notes": ["Part of Tl 6p lies far down, among the s bands, which pull its lower mark down to −14.7 eV, and can pull its centre too, which comes out at −5.18 eV, so neither is given as a value.", "The rest of the states lies in shells that aren't named, such as most elements' outer s, or in no orbital, as between the atoms. At the conduction-band bottom it is so large that the named shells are a poor description. Most metals' empty p shells aren't projected on, so their neighbours' counts and shares take in part of that weight."]}, "run_times": {"this_property": ["Our DFT code, r²SCAN+rVV10 single point with density of states (24 atoms, 54 k-points, 325-point k-mesh for the density of states): 70 s on 16 vCPUs (Intel Xeon)."]}}